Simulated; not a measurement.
{"formula": "LaY2ScSe6", "space_group": "R3", "property": "effective masses", "method": {"name": "r²SCAN+rVV10 without spin–orbit coupling or phonons, as the bare bands' conductivity masses, averaged over each edge's carriers at 300 K", "program": "The DFT code and BoltzTraP2 26.3.1", "known_error": "In our tests against HSE06 with spin–orbit coupling, r²SCAN's mean masses were 8% off for the electrons of 12 semiconductors and 13% off for the holes of nine, which were mostly too light."}, "notes": ["A carrier's mass is the harmonic mean over directions.", "The distance to the next band is the least at one k-point, among the states within 0.1 eV of the edge.", "Coordinates of k are in the reciprocal axes of the conventional cell.", "The remaining notes are on the crystal's structure and ground state.", "The gap in r²SCAN+rVV10 is typically 20 to 30% too narrow, by our tests."], "values": {"electron_mass_mₑ": 1.7, "electron_masses_by_direction_mₑ": {"in the ab plane": 1.4, "along c": 3.1}, "electron_density_of_states_mass_mₑ": 4.9, "effective_density_of_conduction_states_at_300_K_per_cm3": 2.8e+20, "conduction_bottom_at": "near k = (0.61, −0.27, 0.08)", "distance_to_the_next_conduction_band_eV": 0.02, "hole_mass_mₑ": 1.0, "hole_masses_by_direction_mₑ": {"in the ab plane": 1.5, "along c": 0.63}, "hole_density_of_states_mass_mₑ": 0.93, "effective_density_of_valence_states_at_300_K_per_cm3": 2.2e+19, "valence_top_at": "Γ", "distance_to_the_next_valence_band_eV": 0.04}, "structure": {"cell": {"a": 7.167, "c": 19.195}, "sites": [["La", "3a", 0, 0, 0], ["Y", "3a", 0, 0, 0.2009], ["Y", "3a", 0, 0, 0.7089], ["Sc", "3a", 0, 0, 0.5116], ["Se", "9b", 0.0081, 0.3584, 0.7744], ["Se", "9b", 0.055, 0.6898, 0.2715]], "relaxed_in": "r²SCAN+rVV10", "starting_structure": "a calculated one from the Alexandria database"}, "ground_state": {"method": "r²SCAN+rVV10", "program": "dft", "energy_above_hull_meV_per_atom": 90, "magnetic_order": "none"}, "run_times": {"this_property": ["r²SCAN+rVV10 single point with band energies, 3 runs (10 atoms, 50 k-points): from 9 s (bands at 1 k-point) to 23 s (bands at 40 k-points) on 4 vCPUs (AMD EPYC), summing to 52 s.", "r²SCAN+rVV10 single point with band energies, 4 runs (10 atoms, 50 k-points): from 28 s (bands at 271 k-points) to 54 s (bands at 320 k-points) on 16 vCPUs (AMD EPYC), summing to 2.5 min.", "BoltzTraP2, band interpolation and Boltzmann transport (10 atoms, 6 bands, 584 irreducible k-points): 39 s on 4 vCPUs (AMD EPYC).", "Together these used 47 vCPU-minutes."]}}